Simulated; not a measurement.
{"film": "amorphous LaAlO₃", "gas": "CH₃OH", "bond": "Al–O", "reaction": "Al–O + CH₃OH → Al–OCH₃ + H–O", "method": "Plane-wave PAW DFT in VASP 6.6.1, at Γ, in fixed periodic cells with one molecule and no spin. The learned potential PET-MAD, with D3(BJ), proposed paths from each bond's roomiest sides, chose the bonds that DFT repeats, and chose the optimiser's steps. r²SCAN+rVV10 converged every minimum and saddle on its own forces at 400 eV, and relaxed down both sides of each saddle. Vibrations, and the energies that an outcome or a doubt quotes, are also at those settings. The other energies are single points at those structures, at 600 eV and with harder PAW datasets for most non-metals, in r²SCAN+rVV10, r²SCAN, rev-vdW-DF2 and PBE0-D3(BJ), of which the last three may prefer other structures. The top and the products were also tried as a triplet and with opposed spins, in r²SCAN+rVV10.", "cells": "The film is modelled by 6 periodic cells, with no surface, which were chosen from 8 for a low energy and a wide gap. First the learned potential PET-MAD-S 1.6 quenched them from the melt at a median of about 60 K/ps, with springs to keep hot anions from pairing. r²SCAN, in an earlier build of our DFT code, then aged each by keeping whichever of over 100 local disturbances lowered it, and r²SCAN+rVV10 relaxed it to zero stress. This record uses 3 of them, with their atoms relaxed again in VASP.", "atoms_in_a_cell": {"Al": 21, "La": 21, "O": 63}, "check_against_measurements": "These reactions missed our check against the literature, which is thin, and covers only H₂O and H₂ at Si–O, Ge–O, Si–Si and Si–N. With zero-point energies, r²SCAN+rVV10's lowest energies of reaction were 0.5 to 1.6 eV under four measured enthalpies, in silica, a sodium silicate and amorphous silicon, with one sign right. That mean error of 1.1 eV, or 530% of their size, misses both our first mark of 35% and the looser 0.3 eV that replaced it. Looking afterwards, we found each measured value between our lowest and typical ones, so these quickly made cells' most strained bonds are probably weaker than those that such measurements see. Only two of three measured orders were right, as H₂ came out harder to free from silicon than from its nitride. Two barriers met their mark of 25% on average, which says little: H₂'s release from silicon was 36% too high, and SiO₂'s typical barrier for H₂O matched a value that a model only extrapolates from the growth of cracks.", "known_errors": "In 14 such reactions of small molecules, all four functionals put the top too low against CCSD(T), by 0.16 to 0.23 eV on average (12 to 18%). So their agreement doesn't bound the error, and a rate may be 10³ to 10⁴ times too high at 25 °C, though tunnelling would raise the true one. Their energies of reaction were 0.03 to 0.05 eV off (4 to 8%). At 26 bonds in films, none of them a sulphide or selenide, our second DFT code agreed in r²SCAN+rVV10 to about 0.01 eV (1 to 2%). So did a 2×2×2 mesh, but for In₂O₃ and silicon's Si–Si, where it was 0.05 to 0.08 eV higher (3 to 13%). The search can miss the molecule's lowest pose near a bond, which leaves a barrier too low. The rest is by the learned potential. In a cell twice as wide, tops moved by 0.05 eV on average (3%) and products by 0.08 eV (13%), mostly down. The choice of random bonds leaves a typical value unsure by about 0.2 eV (11% of a top, and 27% of an energy of reaction), and a lowest value depends on these cells' few most strained bonds. The search is less sure in a film with a metal. In three of six such cases, twice the effort found a top or products 0.3 to 0.4 eV lower (about half the lowest values' mean size). It moved medians by up to 0.4 eV (45% of their mean size) for H₂O, and by up to 1.9 eV (160%) for HBr in Al₂O₃, so a large molecule's typical values in a dense film mean little.", "definitions": "The molecule H–Y splits across one of the film's bonds M–X, to give M–Y and X–H. Here M is Al, X is O, and Y is the molecule's O. At a metal, Y usually ends among several cations, of which M is only one and needn't be the nearest, so a film's different bonds can give much the same products. Energies over the free gas include the strain of making room in a cell of fixed volume, which a surface would spare, and which can outweigh the bonds' own energies in a dense film or for a large molecule. The molecule reacts alone, inside the film. A second molecule, a surface, a charge or a radical can lower the barrier greatly. Other reactions, as where H goes to an atom that isn't bonded to M, weren't searched, and may be easier or end lower. These products too may lie lower once they have moved further apart. The top is the path's highest saddle, and the barrier counts from the lowest minimum found before it, which is usually the intact molecule near the bond or bound to M. Its way through the film to that minimum isn't included, and may be the slower step. The potential also proposed other forms of the molecule and of the products near the path's two ends, and the ways between those and the path weren't followed. The energy of reaction is that of the products' lowest form found. Where the film relaxed lower once the gas was taken away, energies count from that. Rates are for one bond, by harmonic transition-state theory, with no tunnelling or back reaction. Only the molecule, M, X and X's own H vibrate, none more softly than 60 cm⁻¹. A prefactor goes with the barrier as given, and so holds the zero-point term. The rate at 1 bar is the rate once there times the chance that a molecule is there, in equilibrium with an ideal gas, and free energies have each gas at 1 bar. The film needn't last at these temperatures.", "search": "The cells have 257 such bonds. The potential searched 24 at random, and 24 more whose tops or products were their cell's lowest in a quicker look at the rest. At the random ones it found a saddle at 8, the molecule falling apart once it was put there at 7, products that didn't last at 4, the molecule splitting at another bond first at 3 and no path at 2. Those counts aren't DFT's. At each bond with a barrier the potential then tried eight more poses of the intact molecule, and any in which the film had moved far or settled was passed over. DFT relaxed the lowest if it looked likely to add at least 0.08 eV and a tenth to the barrier, beyond any lasting change of the film at the path's start. ", "summary_eV": {"the lowest top over the free gas": {"r²SCAN+rVV10": 0.46, "r²SCAN": 0.96, "rev-vdW-DF2": 0.71, "PBE0-D3(BJ)": 0.43, "note": "Of the 5 bonds studied, the molecule splits at another bond first at 1. M and X stay bonded."}, "the barrier at the bond with the lowest top": {"r²SCAN+rVV10": 0.41, "r²SCAN": 0.4, "rev-vdW-DF2": 0.42, "PBE0-D3(BJ)": 0.41, "note": "Of the 5 bonds studied, the molecule splits at another bond first at 1. M and X stay bonded."}, "the lowest energy of reaction": {"r²SCAN+rVV10": -0.63, "r²SCAN": -0.12, "rev-vdW-DF2": -0.32, "PBE0-D3(BJ)": -0.61, "note": "M and X stay bonded."}, "a typical top over the free gas": {"r²SCAN+rVV10": 2.97, "r²SCAN": 3.45, "rev-vdW-DF2": 3.19, "PBE0-D3(BJ)": 2.75, "note": "It's over 2 bonds. The potential found a path of this reaction's own at only 15 of 24 random bonds. Of the 3 typical bonds studied, the molecule splits at another bond first at 1. M and X stay bonded at 2 of them. A doubt at one of them: The path's own end is only 0.02 eV under its top, so the way on to the products' lowest form may pass higher."}, "a typical barrier": {"note": "None is given at a metal, where it would mostly measure dragging a bound molecule from another cation to a crowded bond."}, "a typical energy of reaction": {"r²SCAN+rVV10": 1.96, "r²SCAN": 2.46, "rev-vdW-DF2": 2.11, "PBE0-D3(BJ)": 1.91, "note": "It's over 3 bonds. The potential found a path of this reaction's own at only 15 of 24 random bonds. M and X stay bonded at 3 of them."}}, "methods_agree_on": {"the sign of the lowest energy of reaction": true, "the sign of a typical energy of reaction": true, "the order of the bonds' tops": true, "the order of their energies of reaction": true}, "bonds": [{"cell": 2, "atoms_M_and_X": [3, 99], "chosen_for": "being typical", "outcome": "The path has one saddle. The barrier counts from another minimum of the molecule's, which lies 1.02 eV under the path's start. The molecule rests on another atom than M, and the barrier includes its move from there, where it may split more easily. With the rest of the film held, the reacting atoms have no unstable vibration at the top, so their softest stands in for it, and any rate is rougher. The products' lowest form is 0.22 eV under the path's own end. The products' relaxation stopped short of convergence, with a largest force of 0.07 eV/Å. M and X stay bonded in the products.", "over_the_free_gas_and_the_bare_film_eV": {"before the top": {"r²SCAN+rVV10": 1.86, "r²SCAN": 2.36, "rev-vdW-DF2": 2.11, "PBE0-D3(BJ)": 1.73}, "top": {"r²SCAN+rVV10": 2.96, "r²SCAN": 3.42, "rev-vdW-DF2": 3.16, "PBE0-D3(BJ)": 2.66}, "products": {"r²SCAN+rVV10": 1.66, "r²SCAN": 2.13, "rev-vdW-DF2": 1.94, "PBE0-D3(BJ)": 1.4}}, "barrier_eV": {"r²SCAN+rVV10": 1.1, "r²SCAN": 1.07, "rev-vdW-DF2": 1.05, "PBE0-D3(BJ)": 0.93}, "r²SCAN+rVV10": {"zero-point_energies_to_add_eV": {"before the top": 0.1, "top": 0.05, "products": 0.09}, "bare_film": {"M's_neighbours_Å": "O 1.75, O 1.78, O 1.78, O 1.81", "X's_neighbours_Å": "Al 1.81, Al 1.81, La 2.53, La 2.84", "angles_at_X_from_M_degrees": [94, 97, 158], "distances_Å": {"M–X": 1.81}, "Bader_charges": {"M": 2.46, "X": -1.62}, "gap_at_Γ_eV": {"r²SCAN+rVV10": 4.14, "PBE0-D3(BJ)": 6.0}}, "before the top": {"distances_Å": {"M–X": 1.79, "M–Y": 2.78, "Y–H": 1.11, "X–H": 3.82}, "Bader_charges": {"M": 2.46, "X": -1.61, "Y": -1.25, "H": 0.62}, "Y's_neighbours_Å": "H 1.11, C 1.41, La 2.54, La 2.79", "other_bonds_changed": {"made": {"La–O(Y)": 2, "La–C": 2}, "parted": {"La–O": 1}}, "gap_at_Γ_eV": {"r²SCAN+rVV10": 4.25, "PBE0-D3(BJ)": 6.12}}, "top": {"distances_Å": {"M–X": 1.87, "M–Y": 2.42, "Y–H": 1.16, "X–H": 1.2}, "Bader_charges": {"M": 2.47, "X": -1.54, "Y": -1.28, "H": 0.63}, "other_bonds_changed": {"made": {"La–O(Y)": 2, "La–C": 2, "La–O": 1}, "parted": {"La–O": 3, "La–O(X)": 1}}, "gap_at_Γ_eV": {"r²SCAN+rVV10": 4.16, "PBE0-D3(BJ)": 6.03}}, "products": {"distances_Å": {"M–X": 1.79, "M–Y": 1.87, "Y–H": 3.18, "X–H": 1.01}, "Bader_charges": {"M": 2.49, "X": -1.48, "Y": -1.33, "H": 0.65}, "Y's_neighbours_Å": "C 1.43, Al 1.87, La 2.62, La 2.71, La 2.82", "other_bonds_changed": {"made": {"Al–O": 1, "La–O": 4, "La–O(X)": 2, "La–O(Y)": 3, "La–C": 3}, "parted": {"Al–O(X)": 1, "La–O": 4, "La–O(X)": 1}}, "gap_at_Γ_eV": {"r²SCAN+rVV10": 4.2, "PBE0-D3(BJ)": 6.1}}, "atoms_about_M_at_the_top_Å": "Al(M) 0.00 0.00 0.00; O 0.29 0.10 -1.73; O 0.30 1.67 0.49; O 0.32 -0.62 1.66; O(X) -1.23 -1.39 -0.18; H(H) -2.01 -0.49 -0.18; O(Y) -2.34 0.61 -0.06; H -1.57 1.00 1.84; C -2.52 1.00 1.30; La -1.35 2.78 -0.81; La -1.73 -1.61 2.28; Al -1.79 -2.50 -1.44; H -3.29 0.39 1.77; H -2.89 2.02 1.31; O -1.53 -1.93 -3.05; O -0.69 -3.80 -1.27; O -3.47 -2.69 -1.02; O -3.64 2.61 -1.23; O -4.59 -1.16 0.99; La -4.78 0.48 -0.87", "rates": {"25 °C": {"log10_prefactor_per_s": 13.7, "log10_rate_once_there_per_s": -4.9, "log10_rate_at_1_bar_per_s": -48.0, "its_range_over_the_methods": [-55.8, -42.9], "free_energy_of_reaction_eV": 2.34}, "400 °C": {"log10_prefactor_per_s": 13.4, "log10_rate_once_there_per_s": 5.2, "log10_rate_at_1_bar_per_s": -19.9, "its_range_over_the_methods": [-23.4, -17.7], "free_energy_of_reaction_eV": 3.11}, "900 °C": {"log10_prefactor_per_s": 13.4, "log10_rate_once_there_per_s": 8.7, "log10_rate_at_1_bar_per_s": -10.2, "its_range_over_the_methods": [-12.2, -8.9], "free_energy_of_reaction_eV": 4.09}}}}, {"cell": 2, "atoms_M_and_X": [18, 92], "chosen_for": "being typical", "outcome": "The path has one saddle. The molecule rests on another atom than M, and the barrier includes its move from there, where it may split more easily. The products' lowest form is 0.78 eV under the path's own end. M and X stay bonded in the products.", "over_the_free_gas_and_the_bare_film_eV": {"before the top": {"r²SCAN+rVV10": 2.31, "r²SCAN": 2.81, "rev-vdW-DF2": 2.54, "PBE0-D3(BJ)": 2.2}, "top": {"r²SCAN+rVV10": 2.99, "r²SCAN": 3.48, "rev-vdW-DF2": 3.21, "PBE0-D3(BJ)": 2.85}, "products": {"r²SCAN+rVV10": 2.23, "r²SCAN": 2.76, "rev-vdW-DF2": 2.24, "PBE0-D3(BJ)": 2.3}}, "barrier_eV": {"r²SCAN+rVV10": 0.68, "r²SCAN": 0.68, "rev-vdW-DF2": 0.67, "PBE0-D3(BJ)": 0.65}, "r²SCAN+rVV10": {"zero-point_energies_to_add_eV": {"before the top": 0.14, "top": 0.11, "products": 0.11}, "top's_imaginary_wavenumber_with_the_rest_of_the_film_held_per_cm": 151, "bare_film": {"M's_neighbours_Å": "O 1.75, O 1.75, O 1.76, O 1.79", "X's_neighbours_Å": "Al 1.75, Al 1.75, La 2.80, La 2.86", "angles_at_X_from_M_degrees": [85, 121, 126], "distances_Å": {"M–X": 1.75}, "Bader_charges": {"M": 2.47, "X": -1.63}, "gap_at_Γ_eV": {"r²SCAN+rVV10": 4.14, "PBE0-D3(BJ)": 6.0}}, "before the top": {"distances_Å": {"M–X": 1.75, "M–Y": 3.0, "Y–H": 1.03, "X–H": 1.47}, "Bader_charges": {"M": 2.47, "X": -1.59, "Y": -1.25, "H": 0.64}, "Y's_neighbours_Å": "H 1.03, C 1.42, La 2.53, La 2.81", "other_bonds_changed": {"made": {"La–O(Y)": 2, "La–O": 4, "La–C": 1}, "parted": {"La–O(X)": 1, "La–O": 2}}, "gap_at_Γ_eV": {"r²SCAN+rVV10": 3.97, "PBE0-D3(BJ)": 5.86}}, "top": {"distances_Å": {"M–X": 1.83, "M–Y": 2.18, "Y–H": 1.98, "X–H": 0.97}, "Bader_charges": {"M": 2.49, "X": -1.49, "Y": -1.3, "H": 0.62}, "other_bonds_changed": {"made": {"La–O(Y)": 1, "La–O": 1, "La–C": 1}, "parted": {"La–O(X)": 1, "La–O": 2}}, "gap_at_Γ_eV": {"r²SCAN+rVV10": 4.01, "PBE0-D3(BJ)": 5.9}}, "products": {"distances_Å": {"M–X": 1.97, "M–Y": 1.92, "Y–H": 3.48, "X–H": 0.98}, "Bader_charges": {"M": 2.5, "X": -1.5, "Y": -1.42, "H": 0.62}, "Y's_neighbours_Å": "C 1.39, Al 1.92, Al 1.92", "other_bonds_changed": {"made": {"Al–O": 2, "Al–O(Y)": 1, "La–O": 1}, "parted": {"La–O": 1}}, "gap_at_Γ_eV": {"r²SCAN+rVV10": 4.08, "PBE0-D3(BJ)": 5.94}}, "atoms_about_M_at_the_top_Å": "Al(M) 0.00 0.00 0.00; O -0.63 1.05 -1.26; O -0.95 -0.53 1.41; O 0.31 -1.57 -0.85; O(X) 1.69 -0.07 0.71; O(Y) 0.25 1.85 1.13; H(H) 1.54 0.40 1.55; H -1.57 1.37 2.01; C -0.82 2.16 1.96; Al -0.25 -0.53 3.07; Al -0.25 2.77 -1.63; Al 3.20 0.38 -0.16; La 1.78 -2.63 0.85; O 2.83 0.46 -1.84; O 0.96 -1.82 2.93; H -1.32 3.10 1.65; H -0.53 2.26 3.01; O 0.68 0.75 3.77; O -1.32 3.74 -0.58; O 3.73 1.79 0.64; O 4.11 -0.98 0.43; La 2.20 2.72 2.63; O 0.54 4.31 2.56", "rates": {"25 °C": {"log10_prefactor_per_s": 13.3, "log10_rate_once_there_per_s": 1.9, "log10_rate_at_1_bar_per_s": -49.5, "its_range_over_the_methods": [-57.8, -47.1], "free_energy_of_reaction_eV": 2.92}, "400 °C": {"log10_prefactor_per_s": 13.3, "log10_rate_once_there_per_s": 8.2, "log10_rate_at_1_bar_per_s": -20.5, "its_range_over_the_methods": [-24.2, -19.4], "free_energy_of_reaction_eV": 3.68}, "900 °C": {"log10_prefactor_per_s": 13.3, "log10_rate_once_there_per_s": 10.4, "log10_rate_at_1_bar_per_s": -10.5, "its_range_over_the_methods": [-12.6, -9.9], "free_energy_of_reaction_eV": 4.64}}}, "doubts": ["Some of these results are doubtful; see the notes after them."], "notes_on_the_results": {"doubts": ["The path's own end is only 0.02 eV under its top, so the way on to the products' lowest form may pass higher."]}}, {"cell": 3, "atoms_M_and_X": [3, 76], "chosen_for": "being typical", "outcome": "By DFT, the molecule splits at another bond first, so only these products are given, as DFT relaxed them from the potential's. M and X stay bonded in the products.", "over_the_free_gas_and_the_bare_film_eV": {"products": {"r²SCAN+rVV10": 1.98, "r²SCAN": 2.49, "rev-vdW-DF2": 2.15, "PBE0-D3(BJ)": 2.02}}, "r²SCAN+rVV10": {"zero-point_energies_to_add_eV": {"products": 0.13}, "bare_film": {"M's_neighbours_Å": "O 1.72, O 1.74, O 1.81, O 1.83", "X's_neighbours_Å": "Al 1.72, La 2.44, La 2.48", "angles_at_X_from_M_degrees": [127, 127], "distances_Å": {"M–X": 1.72}, "Bader_charges": {"M": 2.47, "X": -1.54}, "gap_at_Γ_eV": {"r²SCAN+rVV10": 4.15, "PBE0-D3(BJ)": 6.04}}, "products": {"distances_Å": {"M–X": 1.9, "M–Y": 1.89, "Y–H": 2.3, "X–H": 0.97}, "Bader_charges": {"M": 2.5, "X": -1.44, "Y": -1.34, "H": 0.58}, "Y's_neighbours_Å": "C 1.40, Al 1.89, La 2.65, La 3.03", "other_bonds_changed": {"made": {"Al–O": 2, "Al–O(X)": 1, "La–O": 3, "La–O(X)": 1, "La–C": 2, "La–O(Y)": 1}, "parted": {"Al–O": 1, "La–O(X)": 2, "La–O": 1}}, "gap_at_Γ_eV": {"r²SCAN+rVV10": 4.18, "PBE0-D3(BJ)": 6.05}}, "atoms_about_M_in_the_products_Å": "Al(M) 0.00 0.00 0.00; O -1.23 -1.20 -0.49; O 1.56 -0.94 -0.29; O -0.50 -0.29 1.76; O(Y) 0.79 1.65 0.47; O(X) -0.69 1.04 -1.43; H(H) -0.49 1.98 -1.41; C 0.97 1.92 1.83; H 1.07 1.01 2.44; O 0.46 -0.66 -2.99; La -3.13 0.41 -0.40; H 0.07 2.36 2.30; Al -1.13 0.16 -3.29; H 1.78 2.64 2.00; O -2.84 -0.09 -2.68; O 3.72 1.76 0.29; La 0.04 4.19 0.58; O 0.74 4.03 -1.55; O -1.10 1.71 -4.14; La -0.39 3.99 -3.62", "rates": {"25 °C": {"free_energy_of_reaction_eV": 2.7}, "400 °C": {"free_energy_of_reaction_eV": 3.49}, "900 °C": {"free_energy_of_reaction_eV": 4.49}}}}, {"cell": 3, "atoms_M_and_X": [5, 91], "chosen_for": "being typical", "no_result": "r²SCAN+rVV10 gave no result here. The products didn't come to rest."}, {"cell": 3, "atoms_M_and_X": [7, 59], "chosen_for": "a low top and low products", "outcome": "The path has one saddle. The products' lowest form is 0.05 eV under the path's own end. M and X stay bonded in the products.", "over_the_free_gas_and_the_bare_film_eV": {"before the top": {"r²SCAN+rVV10": 0.05, "r²SCAN": 0.56, "rev-vdW-DF2": 0.29, "PBE0-D3(BJ)": 0.02}, "top": {"r²SCAN+rVV10": 0.46, "r²SCAN": 0.96, "rev-vdW-DF2": 0.71, "PBE0-D3(BJ)": 0.43}, "products": {"r²SCAN+rVV10": -0.63, "r²SCAN": -0.12, "rev-vdW-DF2": -0.32, "PBE0-D3(BJ)": -0.61}}, "barrier_eV": {"r²SCAN+rVV10": 0.41, "r²SCAN": 0.4, "rev-vdW-DF2": 0.42, "PBE0-D3(BJ)": 0.41}, "r²SCAN+rVV10": {"zero-point_energies_to_add_eV": {"before the top": 0.14, "top": 0.05, "products": 0.12}, "top's_imaginary_wavenumber_with_the_rest_of_the_film_held_per_cm": 91, "bare_film": {"M's_neighbours_Å": "O 1.78, O 1.78, O 1.78, O 1.79", "X's_neighbours_Å": "Al 1.78, Al 1.90, Al 2.06, La 2.67", "angles_at_X_from_M_degrees": [91, 92, 175], "distances_Å": {"M–X": 1.78}, "Bader_charges": {"M": 2.47, "X": -1.65}, "gap_at_Γ_eV": {"r²SCAN+rVV10": 4.15, "PBE0-D3(BJ)": 6.04}}, "before the top": {"distances_Å": {"M–X": 1.86, "M–Y": 2.02, "Y–H": 0.99, "X–H": 2.47}, "Bader_charges": {"M": 2.49, "X": -1.64, "Y": -1.28, "H": 0.65}, "Y's_neighbours_Å": "H 0.99, C 1.45, Al 2.02, La 2.93", "gap_at_Γ_eV": {"r²SCAN+rVV10": 4.2, "PBE0-D3(BJ)": 6.09}}, "top": {"distances_Å": {"M–X": 1.94, "M–Y": 2.08, "Y–H": 1.07, "X–H": 1.41}, "Bader_charges": {"M": 2.49, "X": -1.6, "Y": -1.3, "H": 0.63}, "other_bonds_changed": {"made": {"La–C": 1}}, "gap_at_Γ_eV": {"r²SCAN+rVV10": 4.22, "PBE0-D3(BJ)": 6.12}}, "products": {"distances_Å": {"M–X": 1.94, "M–Y": 1.88, "Y–H": 2.33, "X–H": 1.0}, "Bader_charges": {"M": 2.5, "X": -1.49, "Y": -1.35, "H": 0.62}, "Y's_neighbours_Å": "C 1.41, Al 1.88, La 2.59, La 3.08", "other_bonds_changed": {"made": {"Al–O": 1, "La–O(Y)": 1, "La–C": 1}, "parted": {"Al–O(X)": 1, "Al–O": 1, "La–O": 1}}, "gap_at_Γ_eV": {"r²SCAN+rVV10": 4.28, "PBE0-D3(BJ)": 6.17}}, "atoms_about_M_at_the_top_Å": "Al(M) 0.00 0.00 0.00; O -0.50 -1.57 -0.65; O 1.73 0.00 -0.41; O -0.37 1.56 -0.80; H(H) -0.37 0.93 1.63; O(X) -1.56 0.42 1.08; O(Y) 0.68 0.85 1.77; Al -2.01 2.04 -0.01; La -2.12 -2.21 1.28; C 0.60 0.85 3.21; H -0.40 0.51 3.44; O -1.58 3.19 1.37; H 1.34 0.15 3.62; Al -3.17 0.71 2.12; O -3.68 1.37 0.40; H 0.71 1.86 3.60; O 2.07 3.13 2.13; O -2.31 0.17 3.74", "rates": {"25 °C": {"log10_prefactor_per_s": 14.3, "log10_rate_once_there_per_s": 7.4, "log10_rate_at_1_bar_per_s": -5.5, "its_range_over_the_methods": [-14.0, -5.0], "free_energy_of_reaction_eV": 0.06}, "400 °C": {"log10_prefactor_per_s": 13.6, "log10_rate_once_there_per_s": 10.6, "log10_rate_at_1_bar_per_s": -0.8, "its_range_over_the_methods": [-4.6, -0.6], "free_energy_of_reaction_eV": 0.83}, "900 °C": {"log10_prefactor_per_s": 13.5, "log10_rate_once_there_per_s": 11.7, "log10_rate_at_1_bar_per_s": 0.9, "its_range_over_the_methods": [-1.2, 1.1], "free_energy_of_reaction_eV": 1.82}}}}, {"cell": 3, "atoms_M_and_X": [20, 78], "chosen_for": "a low top", "outcome": "The path has one saddle. The molecule rests on another atom than M, and the barrier includes its move from there, where it may split more easily. With the rest of the film held, the reacting atoms have no unstable vibration at the top, so their softest stands in for it, and any rate is rougher. The products' lowest form is 0.11 eV under the path's own end. M and X stay bonded in the products.", "over_the_free_gas_and_the_bare_film_eV": {"before the top": {"r²SCAN+rVV10": 0.11, "r²SCAN": 0.62, "rev-vdW-DF2": 0.32, "PBE0-D3(BJ)": 0.05}, "top": {"r²SCAN+rVV10": 0.65, "r²SCAN": 1.16, "rev-vdW-DF2": 0.86, "PBE0-D3(BJ)": 0.6}, "products": {"r²SCAN+rVV10": 0.47, "r²SCAN": 0.98, "rev-vdW-DF2": 0.68, "PBE0-D3(BJ)": 0.47}}, "barrier_eV": {"r²SCAN+rVV10": 0.54, "r²SCAN": 0.54, "rev-vdW-DF2": 0.54, "PBE0-D3(BJ)": 0.55}, "r²SCAN+rVV10": {"zero-point_energies_to_add_eV": {"before the top": 0.11, "top": 0.05, "products": 0.09}, "bare_film": {"M's_neighbours_Å": "O 1.72, O 1.73, O 1.79, O 1.79", "X's_neighbours_Å": "Al 1.72, La 2.28, La 2.34", "angles_at_X_from_M_degrees": [103, 143], "distances_Å": {"M–X": 1.72}, "Bader_charges": {"M": 2.46, "X": -1.48}, "gap_at_Γ_eV": {"r²SCAN+rVV10": 4.15, "PBE0-D3(BJ)": 6.04}}, "before the top": {"distances_Å": {"M–X": 1.74, "M–Y": 3.1, "Y–H": 1.01, "X–H": 1.6}, "Bader_charges": {"M": 2.46, "X": -1.49, "Y": -1.25, "H": 0.66}, "Y's_neighbours_Å": "H 1.01, C 1.41, La 2.50", "other_bonds_changed": {"made": {"La–O(Y)": 1}}, "gap_at_Γ_eV": {"r²SCAN+rVV10": 4.19, "PBE0-D3(BJ)": 6.08}}, "top": {"distances_Å": {"M–X": 1.81, "M–Y": 2.36, "Y–H": 1.69, "X–H": 1.0}, "Bader_charges": {"M": 2.48, "X": -1.45, "Y": -1.28, "H": 0.66}, "other_bonds_changed": {"made": {"La–O(Y)": 1, "La–C": 1}}, "gap_at_Γ_eV": {"r²SCAN+rVV10": 4.03, "PBE0-D3(BJ)": 5.92}}, "products": {"distances_Å": {"M–X": 1.86, "M–Y": 1.88, "Y–H": 3.37, "X–H": 0.97}, "Bader_charges": {"M": 2.5, "X": -1.4, "Y": -1.33, "H": 0.6}, "Y's_neighbours_Å": "C 1.40, Al 1.88, La 2.61, La 3.03", "other_bonds_changed": {"made": {"La–O(Y)": 1, "La–C": 1}}, "gap_at_Γ_eV": {"r²SCAN+rVV10": 4.15, "PBE0-D3(BJ)": 6.03}}, "atoms_about_M_at_the_top_Å": "Al(M) 0.00 0.00 0.00; O 0.97 -0.84 -1.15; O 1.10 1.40 0.20; O -1.48 0.84 -0.57; O(X) -0.56 -0.23 1.70; H(H) -0.99 -1.11 1.55; O(Y) -0.32 -2.27 0.54; Al 2.60 0.94 0.98; H -1.35 -2.35 -1.25; O 2.41 -0.56 1.87; C -0.76 -2.97 -0.56; La 2.02 -2.57 0.16; La -2.45 1.25 1.98; O -3.00 -1.27 1.36; H 0.10 -3.35 -1.19; La 0.69 -0.57 3.74; H -1.34 -3.87 -0.32; O -1.10 1.43 3.91; Al -3.21 -2.89 1.96; O -1.79 -3.63 2.75", "rates": {"25 °C": {"log10_prefactor_per_s": 13.7, "log10_rate_once_there_per_s": 4.5, "log10_rate_at_1_bar_per_s": -8.7, "its_range_over_the_methods": [-17.3, -7.7], "free_energy_of_reaction_eV": 1.13}, "400 °C": {"log10_prefactor_per_s": 13.4, "log10_rate_once_there_per_s": 9.3, "log10_rate_at_1_bar_per_s": -2.1, "its_range_over_the_methods": [-6.0, -1.7], "free_energy_of_reaction_eV": 1.88}, "900 °C": {"log10_prefactor_per_s": 13.3, "log10_rate_once_there_per_s": 11.0, "log10_rate_at_1_bar_per_s": 0.3, "its_range_over_the_methods": [-1.9, 0.5], "free_energy_of_reaction_eV": 2.83}}}, "doubts": ["Some of these results are doubtful; see the notes after them."], "notes_on_the_results": {"doubts": ["The path's own end is only 0.08 eV under its top, so the way on to the products' lowest form may pass higher."]}}], "run_times": ["r²SCAN+rVV10 relaxation of the film alone, in VASP, 3 runs (105 atoms): 484 to 6,739 s each on 16 vCPUs (AMD EPYC, Intel Xeon).", "a search for the reaction's paths with the learned potential PET-MAD and D3(BJ), 3 runs (111 atoms): 4,767 to 6,709 s each on 8 vCPUs (Intel Xeon).", "r²SCAN+rVV10 search for the saddle and its two sides, in VASP, with the learned potential PET-MAD choosing the steps, 6 runs (111 atoms): 3,173 to 10,577 s each on 16 vCPUs (AMD EPYC, Intel Xeon).", "r²SCAN+rVV10 relaxation of the products, in VASP, with the learned potential PET-MAD choosing the steps, 7 runs (111 atoms): 561 to 8,058 s each on 16 vCPUs (AMD EPYC, Intel Xeon).", "r²SCAN+rVV10 relaxation of the film once the gas is taken out, in VASP, with the learned potential PET-MAD choosing the steps, 6 runs (105 atoms): 1,140 to 2,257 s each on 16 vCPUs (AMD EPYC, Intel Xeon).", "a search for the molecule's other poses with the learned potential PET-MAD and D3(BJ), 4 runs (111 atoms): 90 to 139 s each on 4 vCPUs (AMD EPYC).", "single points in r²SCAN+rVV10, then rev-vdW-DF2, then r²SCAN, then PBE0-D3(BJ), in VASP, 16 runs (6 to 111 atoms): 226 to 8,532 s each on 16 vCPUs (AMD EPYC, Intel Xeon).", "r²SCAN+rVV10 vibrations of the reacting atoms, by finite differences, in VASP, 18 runs (105 to 111 atoms): 1,225 to 9,100 s each on 16 vCPUs (AMD EPYC, Intel Xeon).", "r²SCAN+rVV10 single points with no spin, opposed spins and as a triplet, in VASP, 9 runs (111 atoms): 1,536 to 3,300 s each on 16 vCPUs (AMD EPYC, Intel Xeon).", "r²SCAN+rVV10 relaxation and vibrations of the free gas, in VASP (6 atoms): 964 s on 16 vCPUs (AMD EPYC)."]}